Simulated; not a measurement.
{"formula": "Cs4AgAuF", "space_group": "P2_1/m", "property": "Bader charges", "method": {"name": "r²SCAN, with Bader's analysis of the density", "program": "our DFT code", "known_error": "In our tests on over 100 crystals, our DFT code's and VASP's mean charges of an element differed by 0.01 e in the median, and by about 0.3 e at most, in perchlorates, where our DFT code's match a calculation with all the electrons."}, "notes": ["A Bader charge is not an oxidation state: in a salt it's usually smaller, and in an alloy it also counts how the atoms share the space.", "Our own script averages the atoms' charges, and gives any maximum of the density on a bond between two like atoms of a non-metal or metalloid to those atoms.", "Electrons between the atoms, as in an electride, count as an atom's unless the density has a maximum there.", "The values leave out spin–orbit coupling."], "values": {"mean_charges_e": {"Cs": 0.7, "Ag": -0.92, "Au": -1.0, "F": -0.89}, "mean_basin_volumes_Å3": {"Cs": 50.1, "Ag": 67.3, "Au": 58.2, "F": 20.0}}, "structure": {"cell": {"a": 8.612, "b": 8.229, "c": 10.226, "beta": 107.03}, "sites": [["Cs", "2e", 0.0649, 0.25, 0.4144], ["Cs", "2e", 0.0753, 0.25, 0.8677], ["Cs", "4f", 0.4875, 0.0054, 0.7376], ["Ag", "2e", 0.7417, 0.25, 0.0559], ["Au", "2e", 0.7307, 0.25, 0.5602], ["F", "2e", 0.2575, 0.25, 0.6828]], "relaxed_in": "r²SCAN", "starting_structure": "a calculated one from the Alexandria database"}, "ground_state": {"method": "r²SCAN", "program": "our DFT code", "energy_above_hull_meV_per_atom": 88, "magnetic_order": "none"}, "run_times": {"this_property": ["Our DFT code, r²SCAN single point with Bader charges (14 atoms, 126 k-points): 28 s on 16 vCPUs (Intel Xeon)."]}}